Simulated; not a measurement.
{"formula": "Hf2Pd2AlSb", "space_group": "I-42d", "property": "core-level binding energy in X-ray photoemission", "of": {"line": "Sb 3d5/2"}, "method": {"name": "HSE06 without the valence electrons' spin–orbit coupling, with a core electron taken out of one atom in a supercell of 48 atoms, and the valence electrons relaxed (ΔSCF)", "program": "dft", "known_error": "In our tests without moments, this calculation in HSE06 put 15 measured lines of elements past Ti too low by 0.4 to 2.8 eV, so only differences between one element's crystals should be set against measurements."}, "notes": ["The hole leaves the supercell charged. The DFT code adds 0.11 eV for its periodic images, with the electrons' permittivity of 17.9 to 18.2 that it gives in r²SCAN.", "Counted from the valence band's top, an energy tells as much of that top as of the atom's charge, and a spectrum that is counted from the Fermi level would lie higher.", "If the valence band's top is mainly of the p states of Sb, spin–orbit coupling would raise it, and the energy with it, by tenths of an eV.", "The energies are the calculation's own, with no measured line to set their scale. In the supercell, the DFT code's search for a lower state of the electrons was off. Satellites, vibrations and surfaces are left out.", "The remaining notes are on the crystal's structure and ground state.", "In an intermetallic compound, boride, carbide or silicide of a transition metal, the gap in r²SCAN can be too wide as well as too narrow."], "values": {"binding_energy_from_the_valence_band_top_eV": 525.28, "counted_from": "the valence band's top"}, "structure": {"cell": {"a": 6.245, "c": 12.492}, "sites": [["Hf", "8c", 0, 0, 0.2449], ["Pd", "8d", 0.2425, 0.25, 0.125], ["Al", "4a", 0, 0, 0], ["Sb", "4b", 0, 0, 0.5]], "relaxed_in": "r²SCAN", "starting_structure": "a calculated one from the Open Quantum Materials Database"}, "ground_state": {"method": "r²SCAN", "program": "dft", "energy_above_hull_meV_per_atom": 0, "magnetic_order": "none"}, "notes_on_the_results": {"notes": ["The same calculation in plain r²SCAN gives 527.92 eV. Part of that difference is the core's own, and alike in all of the element's crystals."]}, "run_times": {"this_property": ["HSE06 single point (12 atoms, 32 k-points): 32 s on 16 vCPUs (AMD EPYC).", "r²SCAN DFPT permittivity and Born charges with their ground state (12 atoms, 147 k-points, further k-points of its own for the field's response): 78 s on 16 vCPUs (AMD EPYC).", "pydefect, image-charge correction: 1 s on 4 vCPUs (Intel Xeon).", "HSE06 ΔSCF core-level binding energy from a ground state and a spin-polarised core-hole run (48 atoms, 8 k-points): 23 min on 32 vCPUs (AMD EPYC).", "r²SCAN single point (12 atoms, 32 k-points): 6 s on 4 vCPUs (AMD EPYC).", "r²SCAN ΔSCF core-level binding energy from a ground state and a spin-polarised core-hole run (48 atoms, 8 k-points): 1.8 min on 16 vCPUs (Intel Xeon).", "Together these used 13 vCPU-hours."]}}